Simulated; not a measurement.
{"formula": "Nb2NiSi2", "space_group": "Immm", "property": "relaxed structure and formation energy", "method": {"name": "r²SCAN", "program": "dft", "known_error": "On alloys and other crystals with few anions or none in our tests, it missed measured formation enthalpies by 0.05 eV per atom and volumes by 1.5% on average. Its competing phases and elements may have used one too. Put on one zero, their energies agreed within 0.13 meV per atom in nine of ten, but about one magnetic run in fifty ended in another state."}, "notes": ["A learned potential took the relaxation's first steps, and DFT finished it. No distortion of lower symmetry was looked for, except any that an order of spins or orbitals brings, so the crystal may be unstable against one.", "The hull is built from a list of measured and predicted phases of these elements, in the same method. Most of those were relaxed by a learned potential and then loosely by DFT, which in a few left the potential's cell as it was.", "In our tests the cohesive energies of 22 transition metals missed by 0.4 eV per atom on average, and a compound carries its elements' errors in proportion.", "The states at the Fermi level are averaged over about 0.1 eV.", "The formation energy is relative to bcc Nb, ferromagnetic fcc Ni and diamond Si.", "Our list of phases has no other structure of this formula, so none was compared."], "structure": {"cell": {"a": 3.626, "b": 5.039, "c": 7.734}, "sites": [["Nb", "4i", 0, 0, 0.2998], ["Ni", "2b", 0, 0.5, 0.5], ["Si", "4g", 0, 0.2641, 0]], "relaxed_in": "r²SCAN", "before_relaxation": {"source": "a calculated one from the Alexandria database", "space_group": "Immm", "cell": {"a": 3.651, "b": 5.09, "c": 7.764}, "sites": [["Nb", "4i", 0, 0, 0.2997], ["Ni", "2b", 0, 0.5, 0.5], ["Si", "4g", 0, 0.2653, 0]]}}, "values": {"formation_energy_eV_per_atom": -0.766, "energy_above_hull_meV_per_atom": 0, "cohesive_energy_eV_per_atom": 6.14, "band_gap_eV": 0.0, "states_at_fermi_level_per_eV_per_atom": 0.24, "unenhanced_sommerfeld_coefficient_mJ_per_K2_per_mol_of_atoms": 0.57, "density_g_per_cm3": 7.07, "volume_Å3_per_atom": 14.13, "magnetic_order": "none", "dimensions_of_bonding": 3, "is_polar": false, "nearest_neighbours_Å": {"Ni–Si": 2.25, "Nb–Si": 2.66}, "neighbours": {"Nb": "6 Si (4 at 2.66 and 2 at 2.67 Å), 4 Ni (2 at 2.94 and 2 at 2.96 Å) and 5 Nb (1 at 3.10 and 4 at 3.20 Å)", "Ni": "4 Si at 2.25 Å and 8 Nb (4 at 2.94 and 4 at 2.96 Å) [icosahedron]", "Si": "2 Ni at 2.25 Å, 2 Si at 2.38 and 2.66 Å and 6 Nb (4 at 2.66 and 2 at 2.67 Å)"}, "shortest_distances_of_other_pairs_Å": {"Ni–Ni": 3.63}, "lowest_mixture_of_other_formulas": [{"formula": "Nb3Ni2Si3", "space_group": "Cmcm", "share_of_atoms": 0.8, "formation_energy_eV_per_atom": -0.749, "structure_is_from": "our own calculations"}, {"formula": "Nb5Si3", "space_group": "I4/mcm", "share_of_atoms": 0.114, "formation_energy_eV_per_atom": -0.738, "structure_is_from": "the Materials Project"}, {"formula": "NbSi2", "space_group": "P6_422", "share_of_atoms": 0.086, "formation_energy_eV_per_atom": -0.535, "structure_is_from": "the Materials Project"}], "energy_above_that_mixture_meV_per_atom": -36}, "notes_on_the_results": {"notes": ["The relaxed crystal is itself among the listed phases, one from Alexandria.", "No lower state came from starting with parallel or opposed spins.", "It has no gap, as the valence and conduction bands overlap, by at least 0.67 eV."]}, "run_times": {"relaxation_and_ground_state": ["The learned potential PET-OMat, first guess at the structure, which DFT may not use (5 atoms): 7 s on 4 vCPUs (Intel Xeon).", "r²SCAN single point, 8 runs: from 7 s (5 atoms, 576 k-points, light settings) to 20 s (10 atoms, 270 k-points, spin-polarised, light settings) on 4 vCPUs (AMD EPYC), summing to 89 s.", "r²SCAN single point, 3 runs (10 atoms, 288 k-points, spin-polarised, light settings): 11 to 12 s each on 16 vCPUs (AMD EPYC), summing to 34 s.", "r²SCAN relaxation (5 atoms, 576 k-points, 5 steps): 15 s on 4 vCPUs (AMD EPYC).", "r²SCAN single point with band energies, 3 runs (5 atoms, 648 k-points): from 6 s (bands at 19 k-points) to 17 s (bands at 514 k-points) on 4 vCPUs (AMD EPYC), summing to 33 s.", "r²SCAN single point with band energies (5 atoms, 648 k-points, bands at 1,604 k-points): 13 s on 16 vCPUs (AMD EPYC).", "Together these used 22 vCPU-minutes."]}}